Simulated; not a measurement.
{"formula": "Mn3O5F", "space_group": "P2/m", "property": "magnetocrystalline anisotropy and orbital moments", "method": {"name": "r²SCAN with spin–orbit coupling, by second variation with a local stand-in for r²SCAN's exchange–correlation kernel in the spins' response", "program": "dft", "known_error": "On 20 ferromagnetic metals in our tests, given their measured structures and orders, it had the measured easy direction for 15 and the anisotropy constant within a factor of two for 10, but another order can reverse its sign."}, "notes": ["The finest k-mesh has 1,920 points, with 105 empty bands and a smearing of 0.1 eV.", "An element's sites are numbered as they come in the structure.", "The remaining notes are on the crystal's structure and ground state.", "r²SCAN+U can choose the wrong magnetic order, or give one to a crystal that really has none."], "caution": "The crystal's structure or ground state is in some doubt; see the notes after the results.", "values": {"anisotropy_constant_MJ_per_m3": null}, "structure": {"cell": {"a": 4.465, "b": 2.96, "c": 13.408, "beta": 92.03}, "sites": [["Mn", "1a", 0, 0, 0], ["Mn", "1h", 0.5, 0.5, 0.5], ["Mn", "2m", 0.02, 0, 0.6601], ["Mn", "2n", 0.479, 0.5, 0.8402], ["O", "2m", 0.2975, 0, 0.7703], ["O", "2m", 0.3127, 0, 0.1007], ["O", "2m", 0.3043, 0, 0.4345], ["O", "2n", 0.1866, 0.5, 0.9353], ["O", "2n", 0.2016, 0.5, 0.6012], ["F", "2n", 0.206, 0.5, 0.2661]], "relaxed_in": "r²SCAN+U (U = 1.7 eV on Mn)", "starting_structure": "a calculated one from the Materials Project"}, "ground_state": {"method": "r²SCAN+U", "program": "dft", "energy_above_hull_meV_per_atom": 38, "magnetic_order": "ferromagnetic"}, "notes_on_the_results": {"notes": ["None of the figures below is given as a value, since it is an oxide or a halide that comes out as a metal, which is often false and then spoils the anisotropy.", "Spin–orbit coupling is added to the collinear state by second variation. In r²SCAN the spin moments within atomic spheres are Mn1 2.80, Mn2 2.84, Mn3 3.01, Mn4 2.75, F 0.03 μB. This calculation leaves out the U, so its moments and gap differ from the ground state's. The net spin moment gives μ₀M = 1.32 T.", "The easiest direction comes out as [3 0 −1]. Spins along b cost 0.100 meV per magnetic atom more, and along [301], the hardest, 0.118. The barrier between the first two is K = 0.55 MJ/m³.", "Orbital moments within atomic spheres, in second variation, with the spins along [3 0 −1] and then along b, and positive where parallel to the atom's spin: Mn1 −0.016 and −0.015; Mn2 −0.014 and −0.014; Mn3 −0.016 and −0.015; Mn4 −0.014 and −0.015; O1 0.002 and 0.002; O2 0.002 and 0.002; O3 0.002 and 0.002; O5 −0.002 and −0.002 μB.", "The remaining notes are on the crystal's structure and ground state.", "The crystal comes out as a metal with its U, which suits insulators: a U favours moments, and an order of charges or orbitals that would open a gap can be missed."]}, "run_times": {"this_property": ["r²SCAN single point with force-theorem magnetic anisotropy, 2 runs (18 atoms, 240 k-points, spin-polarised): 63 s and 5.6 min (1,920-point k-mesh for the non-self-consistent bands) on 16 vCPUs.", "pymatgen, Ewald sums of magnetic dipoles: 2 s on 4 vCPUs (Intel Xeon).", "Together these used 1.8 vCPU-hours."]}}